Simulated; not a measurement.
{"formula": "RbTbO2", "space_group": "R-3m", "property": "relaxed structure and formation energy", "method": {"name": "r²SCAN", "program": "our DFT code", "known_error": "On compounds of trivalent lanthanides with 4f in the core in our tests, it missed measured volumes by 1.5% and five formation enthalpies by 0.1 eV per atom on average. Its competing phases and elements may have used any of our builds. Put on one zero, their energies agreed within 0.13 meV per atom in nine of ten, but about one magnetic run in fifty ended in another state."}, "notes": ["A learned potential took the relaxation's first steps, and DFT finished it. No distortion of lower symmetry was looked for, except any that an order of spins or orbitals brings, so the crystal may be unstable against one.", "The hull is built from a list of measured and predicted phases of these elements, in the same method. Most of those were relaxed by a learned potential and then loosely by DFT, which in a few left the potential's cell as it was.", "The formation energy is relative to bcc Rb, hcp Tb (taken without spin, though weak 5d moments would lower that metal by about 20 meV per atom in r²SCAN with 4f frozen) and O₂ molecules.", "Tb is calculated as trivalent, with its 4f electrons held in the core, so their moment and levels are left out. Its PAW file is pslibrary's, regenerated with an added f projector that was set by agreement with VASP.", "Holding 4f in the core leaves false steps in formation energy from one lanthanide to the next. In our tests against measurement, and relative to La₂O₃, the sesquioxides in plain r²SCAN are bound too weakly by 0.4 eV for each Pr, 0.25 for Nd and 0.1 for Sm, and too strongly by up to 0.1 for Tb to Er and 0.2 for Tm. Gd's and Lu's, with 4f in the valence, are 0.15 and 0.2 too weak on that scale. The steps are smaller in alloys. The energy above the hull mostly cancels these steps. A frozen 4f shell overstates the lanthanides' contraction. In our r²SCAN tests against measured cells, insulators' volumes were typically 2% too large with Pr or Nd and 1 to 2% too small with Dy to Tm, against 0.5% too large with Y, La or Lu. Tb's filled 4f level can really lie above the anions' bands, and narrow the gap greatly. Tb₂O₃'s measured optical gap is 3.8 eV (quoted by Gillen et al., arXiv:1208.0503), while in our test HSE06 gave 5.1 with Tb's 4f shell frozen.", "The gap in r²SCAN is usually too narrow, unless a real 4f level lies inside it."], "structure": {"cell": {"a": 3.502, "c": 19.548}, "sites": [["Rb", "3a", 0, 0, 0], ["Tb", "3b", 0, 0, 0.5], ["O", "6c", 0, 0, 0.2256]], "relaxed_in": "r²SCAN", "before_relaxation": {"source": "a calculated one, made by putting other elements into a structure from the Materials Project or the Crystallography Open Database and relaxing it with the learned potential PET-OMat", "space_group": "R-3m", "cell": {"a": 3.531, "c": 19.723}, "sites": [["Rb", "3a", 0, 0, 0], ["Tb", "3b", 0, 0, 0.5], ["O", "6c", 0, 0, 0.2253]]}}, "values": {"formation_energy_eV_per_atom": -2.951, "energy_above_hull_meV_per_atom": 0, "band_gap_eV": 4.05, "gap_is_direct": false, "least_direct_gap_eV": 4.2, "density_g_per_cm3": 6.63, "volume_Å3_per_atom": 17.3, "magnetic_order_without_4f_moments": "none", "dimensions_of_bonding": 3, "is_polar": false, "nearest_neighbours_Å": {"Tb–O": 2.33, "Rb–O": 2.92}, "neighbours": {"Rb": "6 O at 2.92 Å", "Tb": "6 O at 2.33 Å [TbO₆ octahedron, angles 82 to 98°]", "O": "3 Tb at 2.33 Å and 3 Rb at 2.92 Å"}, "shortest_distances_of_other_pairs_Å": {"Rb–Rb": 3.5, "Tb–Tb": 3.5, "Rb–Tb": 3.83}, "lowest_mixture_of_other_formulas": [{"formula": "Tb2O3", "space_group": "Ia-3", "share_of_atoms": 0.5, "formation_energy_eV_per_atom": -3.871, "structure_is_from": "the Materials Project"}, {"formula": "Rb5TbO4", "space_group": "Pmmn", "share_of_atoms": 0.5, "formation_energy_eV_per_atom": -1.809, "structure_is_from": "Alexandria"}], "energy_above_that_mixture_meV_per_atom": -111}, "notes_on_the_results": {"notes": ["Through its 6 O, Tb shares edges with 6 Tb. That count leaves out Rb.", "Learned potentials relaxed some other structures of this formula and put them higher, and DFT didn't calculate them. The nearest is in space group I4_1/amd, and is estimated to lie about 170 meV per atom higher.", "The relaxed crystal is itself among the listed phases, one built by analogy with a form of RbYO₂.", "No moments survive from a start with parallel spins.", "The band gap is indirect, from Γ to the zone-boundary point k = (0, 0.5, 1). The least direct gap lies at the zone-boundary point k = (0, 0.5, 1). Here k is in the reciprocal axes of the conventional cell."]}, "run_times": {"relaxation_and_ground_state": ["The learned potential PET-OMat, first guess at the structure, which DFT may not use (4 atoms): 10 s on 4 vCPUs (AMD EPYC).", "Our DFT code, r²SCAN single point, 2 runs (4 atoms): 4 s (196 k-points, spin-polarised) and 4 s (578 k-points) on 4 vCPUs (AMD EPYC 9R45).", "Our DFT code, r²SCAN relaxation (4 atoms, 196 k-points, 7 steps): 7 s on 4 vCPUs (Intel Xeon 6975P-C).", "Our DFT code, r²SCAN single point with band energies, 2 runs (4 atoms, 196 k-points): 6 s (bands at 19 k-points) and 11 s (bands at 99 k-points) on 4 vCPUs (Intel Xeon).", "Together these used 2.8 vCPU-minutes."]}}